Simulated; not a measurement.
{"formula": "La2Pd3Ga", "space_group": "Fmmm", "property": "electric field gradients and quadrupole couplings", "method": {"name": "r²SCAN", "program": "our DFT code", "known_error": "In our tests on 74 crystals, 83 quadrupole couplings of various elements lay typically 10% from the measured ones, and within 25% four times in five, though small ones can be far off."}, "notes": ["The gradients are for atoms at rest. Vzz is the tensor's principal value of largest size. A coupling is the size of eQVzz/h, for the isotope's tabulated quadrupole moment Q (Stone, IAEA, INDC(NDS)-0833, 2021). A site's number counts its element's sites in the structure's order."], "caution": "Some of these results are doubtful; see the notes after them.", "structure": {"cell": {"a": 7.775, "b": 9.143, "c": 15.324}, "sites": [["La", "8f", 0.25, 0.25, 0.25], ["La", "8g", 0.2477, 0, 0], ["Pd", "8i", 0, 0, 0.1689], ["Pd", "16m", 0, 0.2351, 0.4123], ["Ga", "8i", 0, 0, 0.3312]], "relaxed_in": "r²SCAN", "starting_structure": "a calculated one from the Alexandria database"}, "values": {"sites": {"La1": {"Vzz_1e21_V_per_m2": 0.72, "asymmetry": 0.53, "isotope": "139La", "quadrupole_coupling_size_MHz": 3.59, "highest_NQR_line_MHz": 0.747}, "La2": {"Vzz_1e21_V_per_m2": 0.59, "asymmetry": 0.97, "isotope": "139La", "quadrupole_coupling_size_MHz": 2.94, "highest_NQR_line_MHz": 0.567}, "Pd1": {"Vzz_1e21_V_per_m2": 8.24, "asymmetry": 0.19, "isotope": "105Pd", "quadrupole_coupling_size_MHz": 132, "highest_NQR_line_MHz": 39.2}, "Pd2": {"Vzz_1e21_V_per_m2": 10.3, "asymmetry": 0.41, "isotope": "105Pd", "quadrupole_coupling_size_MHz": 164, "highest_NQR_line_MHz": 47.8}, "Ga": {"Vzz_1e21_V_per_m2": 11.8, "asymmetry": 0.12, "Vzz_axis": "along a", "isotope": "69Ga", "quadrupole_coupling_size_MHz": 48.9, "highest_NQR_line_MHz": 24.5}}}, "ground_state": {"method": "r²SCAN", "program": "our DFT code", "energy_above_hull_meV_per_atom": 49, "magnetic_order": "none"}, "notes_on_the_results": {"notes": ["By Löwdin's projections, Ga's p orbital along the axis of Vzz holds 0.63 electrons, and the two across it 0.80 each on average. These counts move charge from anions to cations, so they compare only between sites with like neighbours, and to about 0.03 electron. In our tests an imbalance of under 0.2 electron followed the gradient poorly.", "The gradient at Pd1 and Pd2 is what is left of large parts that cancel. In our repeats of gradients over 0.3 × 10²¹ V/m² that passed our other checks, our DFT code's and VASP's sizes differed by over a quarter at 3 of 36 sites of Pd and 12 of 55 of Pt.", "At La1, La2, Pd1 and Pd2, a coarser mesh of k-points may change the gradient by up to a quarter, or by 0.04 × 10²¹ V/m² where it is small.", "Where the asymmetry is near 1, Vzz's sign and axis say little."]}, "run_times": {"this_property": ["Our DFT code, r²SCAN single point with electric field gradients, 2 runs (12 atoms): 14 s (400 k-points) and 20 s (720 k-points) on 16 vCPUs (AMD EPYC).", "Our DFT code, r²SCAN single point (12 atoms, 400 k-points): 25 s on 16 vCPUs (AMD EPYC).", "Together these used 16 vCPU-minutes."]}}